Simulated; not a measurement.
{"formula": "Sr4TeS3", "space_group": "R-3m", "property": "lattice thermal conductivity", "of": {"temperature_K": 600}, "method": {"name": "the phonons' Boltzmann equation with three-phonon, four-phonon and isotope scattering, and wave-like tunnelling between branches, on forces from r²SCAN+rVV10", "program": "The DFT code, phono3py 4.13 and FourPhonon 1.3, with our own scripts for the force constants", "known_error": "In our test of r²SCAN near 300 K on 44 crystals that are bonded in three dimensions, it lay typically 13% above single crystals' measured values and 50% above polycrystals', and one in ten was off by a factor of 2."}, "notes": ["Te and S are ordered here on sites with like surroundings, over which a real sample may mix them at random. The conductivity is the ordered model's. Scattering by disorder is left out, so the disordered alloy's may be several times lower, above all where it mixes unlike masses.", "The conductivity is a mean over directions, for the perfect lattice as it is at 0 K, whether or not that survives to this temperature.", "The force constants were fitted to the forces in 108 randomly displaced supercells, with Born charges found by perturbation theory with r²SCAN.", "The strongest bonds set the cubic forces' share, which says little of a loosely held atom.", "The carriers' medians are weighted by the heat that each mode carries, and that of the free path needn't be the product of the other two. These medians follow whichever modes still carry the heat, so more scattering can raise them.", "Branches are counted from the lowest at each wavevector.", "The phonons' mesh has 1,521 wavevectors, and a listed mode's share of the heat is that of all its equivalent wavevectors together. The modes nearest Γ also stand for the longer waves that the mesh misses, so their shares, and those of the lowest frequencies, depend on the mesh.", "Tunnelling between branches is in the conductivity, and is left out of the shares of the heat and of the medians.", "An element's sites are numbered in the order in which the structure lists them.", "Wavevectors q are in the reciprocal axes of the conventional cell.", "The values leave out spin–orbit coupling.", "The remaining notes are on the crystal's structure and ground state.", "The gap in r²SCAN+rVV10 is typically 20 to 30% too narrow, by our tests.", "With spin–orbit coupling a gap in r²SCAN+rVV10 is usually too narrow, so it needn't be nearer the real one than the gap without."], "values": {"conductivity_W_per_m_K": 2.4, "conductivity_by_axis_W_per_m_K": {"a": 2.4, "b": 2.4, "c": 2.3}, "isotopically_pure_conductivity_W_per_m_K": 2.4, "conductivity_in_100_nm_grains_W_per_m_K": 1.8, "conductivity_by_axis_within_one_100_nm_grain_W_per_m_K": {"a": 1.9, "b": 1.9, "c": 1.6}, "frequency_below_which_heat_is_carried_in_100_nm_grains_cm-1": {"50%": 68, "90%": 126}, "percent_of_heat_by_the_lowest_three_branches_in_100_nm_grains": 50, "lattice_thermal_diffusivity_mm2_per_s": 1.7, "isochoric_heat_capacity_MJ_per_m3_K": 1.39, "heat_carriers": {"median_free_path_nm": 13, "median_speed_km_per_s": 2.2, "median_lifetime_ps": 5.8, "percent_of_heat_capacity_that_carries_half_the_heat": 1.9}, "frequency_below_which_heat_is_carried_cm-1": {"50%": 54, "90%": 118}, "percent_of_heat_by_frequency_cm-1": {"0 to 20": 10, "20 to 40": 29, "40 to 60": 15, "60 to 80": 16, "80 to 100": 11, "100 to 120": 9, "120 to 140": 5, "over 140": 5}, "percent_of_heat_by_branch": {"1": 22, "2": 18, "3": 20, "4": 7, "5": 7, "6": 5, "7 to 24": 20}, "modes_that_carry_the_most_heat": [{"branch": 3, "at": "q = (0, 0, 1/3)", "equivalent_wavevectors": 2, "frequency_cm-1": 12, "speed_km_per_s": 4.5, "lifetime_ps": 260, "percent_of_heat": 3.5}, {"branch": 3, "at": "q = (1/13, 0, 1/3)", "equivalent_wavevectors": 6, "frequency_cm-1": 32, "speed_km_per_s": 4.3, "lifetime_ps": 29, "percent_of_heat": 3.3}, {"branch": 1, "at": "q = (0, 1/13, 2/3)", "equivalent_wavevectors": 6, "frequency_cm-1": 20, "speed_km_per_s": 2.3, "lifetime_ps": 120, "percent_of_heat": 3.0}, {"branch": 2, "at": "q = (0, 1/13, 2/3)", "equivalent_wavevectors": 6, "frequency_cm-1": 21, "speed_km_per_s": 2.3, "lifetime_ps": 110, "percent_of_heat": 2.7}, {"branch": 2, "at": "q = (0, 1/13, 1/3)", "equivalent_wavevectors": 6, "frequency_cm-1": 19, "speed_km_per_s": 2.7, "lifetime_ps": 54, "percent_of_heat": 2.5}, {"branch": 1, "at": "q = (0, 1/13, 1/3)", "equivalent_wavevectors": 6, "frequency_cm-1": 18, "speed_km_per_s": 2.5, "lifetime_ps": 55, "percent_of_heat": 2.0}, {"branch": 3, "at": "q = (1/13, 0, 0)", "equivalent_wavevectors": 6, "frequency_cm-1": 32, "speed_km_per_s": 4.6, "lifetime_ps": 9.8, "percent_of_heat": 1.5}, {"branch": 1, "at": "q = (1/13, 1/13, 1/3)", "equivalent_wavevectors": 12, "frequency_cm-1": 29, "speed_km_per_s": 2.4, "lifetime_ps": 28, "percent_of_heat": 1.3}], "heat_capacity_weighted_anharmonic_linewidth_percent_of_frequency": 3.0, "that_linewidth_without_four_phonon_scattering_percent": 1.8, "cubic_forces_at_classical_thermal_displacements_percent_of_harmonic": 26, "four_phonon_percent_of_heat_carrying_phonons_scattering": 13, "tunnelling_percent_of_conductivity": 7}, "structure": {"cell": {"a": 4.357, "c": 42.986}, "sites": [["Sr", "6c", 0, 0, 0.127], ["Sr", "6c", 0, 0, 0.3812], ["Te", "3a", 0, 0, 0], ["S", "3b", 0, 0, 0.5], ["S", "6c", 0, 0, 0.2459]], "relaxed_in": "r²SCAN+rVV10", "starting_structure": "a calculated one from the Alexandria database"}, "ground_state": {"method": "r²SCAN+rVV10", "program": "dft", "energy_above_hull_meV_per_atom": 31, "magnetic_order": "none"}, "notes_on_the_results": {"notes": ["The conductivity would be 18% higher without four-phonon scattering, and 1% lower in the relaxation-time approximation.", "Our own correction for the longest sound waves, which phono3py's mesh samples poorly, gives 5% of the conductivity.", "The grains' walls are taken to scatter every phonon. The conductivity in grains includes 0.17 W/(m K) of tunnelling, which was calculated again with the walls' scattering added to the modes' widths. The values by axis within one grain include tunnelling.", "Tunnelling isn't calculated again for the mean values without four-phonon scattering and with one isotope of each element, but is held at 0.17 W/(m K).", "By the fitted force constants, the lowest optical mode at Γ is 64 cm⁻¹, moving the atoms mostly perpendicular to c, with 60% of its kinetic energy on Sr (45% on Sr1 and 14% on Sr2) and 31% on Te; and the lowest mode of the waves that double the cell, at q = (0, 0, 3/2), is 34 cm⁻¹, moving the atoms mostly perpendicular to c, with 51% of its kinetic energy on Sr (45% on Sr2) and 41% on Te. Under 40 cm⁻¹ the fit can be off by tens of cm⁻¹, and can hide a weak instability. A mode can be low because its atoms are heavy, so these shares needn't show which atom is held most loosely.", "A separate calculation of its harmonic spectrum, by frozen waves, found no imaginary mode at its own wavevectors."]}, "run_times": {"this_property": ["Drawing of randomly displaced supercells: 1 s on 4 vCPUs (AMD EPYC).", "r²SCAN+rVV10 single point, 112 runs: from 7 s (40 atoms, 4 k-points) to 24 s (40 atoms, 24 k-points) on 16 vCPUs (AMD EPYC), summing to 22 min.", "r²SCAN DFPT permittivity and Born charges with their ground state (8 atoms, 100 k-points, further k-points of its own for the field's response): 15 s on 16 vCPUs (AMD EPYC).", "phono3py and FourPhonon, phonon Boltzmann transport with three-phonon scattering and randomly sampled four-phonon processes, after a fit of force constants to given forces (8 atoms, 1,521 three-phonon q-points): 2.6 min on 16 vCPUs (AMD EPYC).", "Together these used 6.5 vCPU-hours."]}}